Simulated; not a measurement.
{"formula": "HfO2", "space_group": "P4_2/nmc", "property": "lattice thermal conductivity", "of": {"temperature_K": 600}, "method": {"name": "the phonons' Boltzmann equation with three-phonon, four-phonon and isotope scattering, and wave-like tunnelling between branches, on forces from r²SCAN", "program": "The DFT code, phono3py 4.13 and FourPhonon 1.3, with our own scripts for the force constants", "known_error": "In our tests near 300 K, some in PBEsol, crystals that were too anharmonic for this method or had imaginary modes came out at 0.3 to 4 times the measured value."}, "notes": ["Wavevectors q are in the reciprocal axes of the conventional cell.", "The values leave out spin–orbit coupling.", "The remaining notes are on the crystal's structure and ground state.", "The gap in r²SCAN is typically 20 to 30% too narrow, by our tests."], "caution": "Some of these results are doubtful; see the notes after them.", "structure": {"origin_choice": 2, "cell": {"a": 3.577, "c": 5.202}, "sites": [["Hf", "2a", 0.75, 0.25, 0.75], ["O", "4d", 0.25, 0.25, 0.0539]], "relaxed_in": "r²SCAN", "starting_structure": "a calculated one from the Materials Project"}, "values": {"conductivity_W_per_m_K": null}, "ground_state": {"method": "r²SCAN", "program": "dft", "energy_above_hull_meV_per_atom": 48, "magnetic_order": "none"}, "notes_on_the_results": {"notes": ["The conductivity isn't settled, since at 600 K the calculated widths of its phonons are on average 15.7% of their frequencies, counting none as over 100%, and we trust this perturbation theory only up to 8%. The fitted force constants give no imaginary phonon.", "The solution itself came to 2.37 W/(m K), as a mean over directions. That and the figures below may be far off, and count as no values. In our tests, crystals that were too anharmonic mostly came out at 0.4 to 0.9 times their measured conductivities, but CuI at 4 times. The force constants were fitted to the forces in 108 randomly displaced supercells, with Born charges found by perturbation theory with r²SCAN.", "By direction, the solution came to 2.43 W/(m K) in the plane of a and b, and 2.25 along c.", "The heat capacity is 3.45 MJ/(m³ K). In displacements as large as classical thermal motion's, the cubic forces are 17% of the harmonic ones. The strongest bonds set that figure, which says little of a loosely held atom. Over all the modes, most of which carry little heat, the phonons' widths are on average 15.7% of their frequencies. Four-phonon collisions make 24% of the scattering of those that carry the heat.", "Half of the heat is carried by phonons below 223 cm⁻¹, and nine tenths below 545, in a spectrum that reaches 733. Half is carried by free paths of over 0.61 nm, in modes that hold 17% of the heat capacity. Half is carried by phonons that are faster than 3.9 km/s, and half by those that live longer than 0.14 ps. These medians follow whichever modes still carry the heat, so more scattering can raise them.", "By frequency, in steps of 100 cm⁻¹ from zero, the shares of the heat are 31, 17, 9, 16, 12 and 10%, with 4% above 600. By branch, counted from the lowest at each wavevector, the first 6 carry 7, 14, 13, 3, 4 and 4%, and the other 12 together 55%.", "These are the 8 modes with the largest shares of the heat on this mesh of 2,025 wavevectors, each with its number of equivalent wavevectors, its frequency, speed and lifetime, and their joint share: branch 3 at q = (1/15, 0, 0), ×4, 38 cm⁻¹, 5.9 km/s, 4.7 ps, 2.2%; branch 3 at q = (1/15, 1/15, 0), ×4, 59 cm⁻¹, 6.4 km/s, 4.3 ps, 2.0%; branch 2 at q = (1/15, 1/15, 1/9), ×8, 40 cm⁻¹, 4.2 km/s, 4.5 ps, 1.7%; branch 2 at q = (2/15, 1/15, 1/9), ×16, 46 cm⁻¹, 4.2 km/s, 2.3 ps, 1.4%; branch 3 at q = (0, 0, 1/9), ×2, 39 cm⁻¹, 5.6 km/s, 5.2 ps, 1.2%; branch 3 at q = (1/15, 0, 1/9), ×8, 44 cm⁻¹, 4.6 km/s, 2.0 ps, 1.1%; branch 2 at q = (1/15, 0, 1/9), ×8, 34 cm⁻¹, 3.7 km/s, 2.7 ps, 0.9%; branch 3 at q = (1/15, 1/15, 1/9), ×8, 58 cm⁻¹, 5.5 km/s, 1.2 ps, 0.8%. The modes nearest Γ also stand for the longer waves that the mesh misses, so their shares, and those of the lowest frequencies, depend on the mesh. The four-phonon rates are sampled at random, so the lifetime and share of a mode that is scattered mostly that way can be far off.", "It would be 28% higher without four-phonon scattering, the same with one isotope of each element, and 2% lower by relaxation times, which treat every collision as resisting the flow. Tunnelling between modes gives 31% of it, or 0.73 W/(m K), which is left out of the shares of the heat above. Tunnelling isn't calculated again for any figure in grains, with one isotope or without four-phonon scattering. Our own correction for the longest sound waves, which phono3py's mesh samples poorly, gives 3% of the conductivity. In grains of 100 nm, whose walls scatter every phonon, it is 2.32 W/(m K), or 98% as much.", "At 600 K its phonons are strongly damped. Heat then also shifts their frequencies, which is left out, and can change the value by a third or more.", "A separate calculation of its harmonic spectrum, by frozen waves, found no imaginary mode at its own wavevectors.", "The remaining notes are on the crystal's structure and ground state.", "The crystal lies 48 meV per atom above another structure of this formula, a measured one (COD 1528988) in space group P2_1/c."]}, "run_times": {"this_property": ["Drawing of randomly displaced supercells: 1 s on 4 vCPUs (AMD EPYC).", "r²SCAN single point, 112 runs: from 6 s (18 atoms, 12 k-points) to 48 s (30 atoms, 20 k-points) on 4 vCPUs, summing to 34 min.", "r²SCAN DFPT permittivity and Born charges with their ground state (6 atoms, 150 k-points, 600-point k-mesh for the field's response in a reduced basis): 66 s on 4 vCPUs (AMD EPYC).", "phono3py and FourPhonon, phonon Boltzmann transport with three-phonon scattering and randomly sampled four-phonon processes, after a fit of force constants to given forces (6 atoms, 2,025 three-phonon q-points): 3.9 min on 16 vCPUs (AMD EPYC).", "Together these used 3.4 vCPU-hours."]}}